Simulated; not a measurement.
{"formula": "Ti10FeSb5", "space_group": "I422", "property": "magnetic ground state among collinear orders", "method": {"name": "r²SCAN", "program": "dft", "known_error": "On metals of V to Ni other than oxides and halides in our tests, it told rightly whether a magnet has a net moment or is an antiferromagnet in 82 of 96, made strong magnets' net moments 14% too large on average, and gave moments to 13 of 22 that have no magnetic order. Its competing phases and elements may have used any of our builds. Put on one zero, their energies agreed within 0.13 meV per atom in nine of ten, but about one magnetic run in fifty ended in another state."}, "notes": ["The moments are spins alone, and a site's is that within a sphere whose radius is about 0.4 of its atom's shortest bond.", "A label such as Ti2 counts that element's sites, in the structure's order.", "The values with spin–orbit coupling rest on a further run, with no atom moved and the spins started along c. All the others leave it out.", "Plain r²SCAN's moments in the antiferromagnetic metals that we tested were about right where the measured ones are large, but 1 to 2 μB too high where those are about 2 μB or less. Plain r²SCAN also gives moments, small or large, to many metals that have no magnetic order."], "caution": "Some of these results are doubtful; see the notes after them.", "structure": {"cell": {"a": 10.464, "c": 5.237}, "sites": [["Ti", "4c", 0, 0.5, 0], ["Ti", "16k", 0.0756, 0.2186, 0.2395], ["Fe", "2a", 0, 0, 0], ["Sb", "2b", 0, 0, 0.5], ["Sb", "8j", 0.1634, 0.6634, 0.25]], "relaxed_in": "r²SCAN", "starting_structure": "a calculated one from the Materials Project"}, "values": {"magnetic_order": "antiferromagnetic", "kind_of_order_is_decided_in_this_method": true, "net_moment_μB_per_formula_unit": 0.0, "site_moments_μB": {"Ti2": [0.13, -0.13, 0.07, -0.07], "Fe": [2.51, -2.51]}, "with_spin_orbit": {"sizes_of_spin_moments_μB": {"Fe": 2.51}}, "without_it_on_the_same_k_points": {"sizes_of_spin_moments_μB": {"Fe": 2.51}}, "list_of_orders": [{"order": "the ground state's order (spins opposed in none of the Fe–Fe pairs at 5.24 Å and half at 7.85 Å)", "energy_meV_per_magnetic_atom": -7.1}, {"order": "parallel spins", "energy_meV_per_magnetic_atom": 0}, {"order": "spins opposed in none of the Fe–Fe pairs at 5.24 Å and all at 7.85 Å", "energy_meV_per_magnetic_atom": 3.5}, {"order": "spins opposed in half of the Fe–Fe pairs at 5.24 Å and 1/4 at 7.85 Å", "energy_meV_per_magnetic_atom": 35}, {"order": "spins opposed in all of the Fe–Fe pairs at 5.24 Å and half at 7.85 Å", "energy_meV_per_magnetic_atom": 69}]}, "ground_state": {"method": "r²SCAN", "program": "dft", "energy_above_hull_meV_per_atom": 0}, "notes_on_the_results": {"notes": ["By their coarse meshes of k-points, the list's energies can be several meV off.", "Spins are parallel out to 5.24 Å, and opposed in half of the Fe–Fe pairs at 7.85 Å and in 2/3 at 10.47 Å. The spins form alternating (110) layers, 7.4 Å apart.", "This is the lowest state found from six collinear starts. The list's distances and energies, per Fe, are from rougher runs with fewer k-points, on the structure relaxed from parallel spins. With the full k-points, and relaxed only where that promised a gain, this state lies 6.9 meV per Fe below parallel spins. Relaxing this order promised next to no gain, so its structure is the one to which the parallel start relaxed. The list leaves out the state without moments, which lies at +484."]}}